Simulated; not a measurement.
{"formula": "ScZrCo", "space_group": "Cmc2_1", "property": "magnetic ground state among collinear orders", "method": {"name": "r²SCAN", "program": "dft", "known_error": "On metals of V to Ni other than oxides and halides in our tests, it told rightly whether a magnet has a net moment or is an antiferromagnet in 82 of 96, made strong magnets' net moments 14% too large on average, and gave moments to 13 of 22 that have no magnetic order. Its competing phases and elements may have used any of our builds. Put on one zero, their energies agreed within 0.13 meV per atom in nine of ten, but about one magnetic run in fifty ended in another state."}, "notes": ["The moments are spins alone, and a site's is that within a sphere whose radius is about 0.4 of its atom's shortest bond.", "r²SCAN puts the magnetic metals Cr, Fe and Co too low in energy beside many of their compounds, so one that has been made can seem unstable, most of all where that element is among its competing phases.", "Plain r²SCAN's moments in the antiferromagnetic metals that we tested were about right where the measured ones are large, but 1 to 2 μB too high where those are about 2 μB or less. Plain r²SCAN also gives moments, small or large, to many metals that have no magnetic order."], "caution": "Some of these results are doubtful; see the notes after them.", "values": {"magnetic_order": "antiferromagnetic", "kind_of_order_is_decided_in_this_method": true, "net_moment_μB_per_formula_unit": 0.0, "site_moments_μB": {"Co": [1.06, -1.06]}, "list_of_orders": [{"order": "the ground state's order (spins opposed in none of the Co–Co pairs at 3.27 Å, all at 4.06 Å, all at 4.65 Å and none at 5.89 Å)", "energy_meV_per_magnetic_atom": -42}, {"order": "spins opposed in none of the Co–Co pairs at 3.27 Å, all at 4.06 Å, none at 4.65 Å and all at 5.89 Å", "energy_meV_per_magnetic_atom": -35}, {"order": "spins opposed in none of the Co–Co pairs at 3.27 Å, half at 4.06 Å, half at 4.65 Å and none at 5.89 Å", "energy_meV_per_magnetic_atom": -22}, {"order": "spins opposed in none of the Co–Co pairs at 3.27 Å, half at 4.06 Å, half at 4.65 Å and all at 5.89 Å", "energy_meV_per_magnetic_atom": -12.7}, {"order": "parallel spins (0.8 μB on Co)", "energy_meV_per_magnetic_atom": 0}, {"order": "spins opposed in all of the Co–Co pairs at 3.27 Å, all at 4.06 Å, half at 4.65 Å and half at 5.89 Å (0.7 μB on Co)", "energy_meV_per_magnetic_atom": 24}]}, "structure": {"cell": {"a": 3.277, "b": 11.329, "c": 6.246}, "sites": [["Sc", "4a", 0, 0.2085, 0], ["Zr", "4a", 0, 0.4785, 0.1811], ["Co", "4a", 0, 0.1149, 0.4033]], "relaxed_in": "r²SCAN", "starting_structure": "a calculated one from the Alexandria database"}, "ground_state": {"method": "r²SCAN", "program": "dft", "energy_above_hull_meV_per_atom": 116}, "notes_on_the_results": {"notes": ["By their coarse meshes of k-points, the list's energies can be several meV off.", "Another structure of this formula, one from our own calculations in space group Pnma, lies 60 meV per atom below the crystal.", "Spins are parallel out to 3.28 Å, and opposed in all of the Co–Co pairs at 4.07 Å and in all at 4.67 Å. The spins form alternating (001) layers, 3.1 Å apart.", "This is the lowest state found from 11 collinear starts. The list's distances and energies, per Co, are from rougher runs with fewer k-points, on the structure relaxed from parallel spins. With the two compared states relaxed and with the full k-points, this state lies 44 meV per Co below parallel spins. The list leaves out further states, from +1.8 up."]}}